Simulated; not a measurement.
{"material": "amorphous Sc₀.₉B₀.₁O₁.₅ on GaSb", "family": "amorphous insulators on silicon, germanium and other cubic channels", "design": {"channel": "GaSb", "host": "Sc", "guest": "B", "share": 0.1, "nitrogen": 0}, "what": "one periodic stack of amorphous Sc₀.₉B₀.₁O₁.₅ and GaSb(001), with two interfaces", "formula": "Ga48Sc59B7O111Sb40", "method": "A stack is periodic, with two abrupt interfaces on GaSb(001), and has no native oxide, interlayer, hydrogen or fixed charge. Both of the channel's faces end in Ga. The insulator has just enough extra anions to take the electrons of the faces' cut bonds. The insulator was melted and quenched between the faces by the learned potential PET-MAD, with every mass set to 25 u, under restraints that keep the channel whole, its back bonds free of anions, the anions apart and the film unpolarised. Then r²SCAN relaxed it for up to about eight steps at one k-point, with the channel's inner planes held, and lined up the two sides by the potentials at their atoms. The insulator's edges are medians over 6 cells of the glass alone, which PET-MAD quenched and r²SCAN relaxed. They are from PBE0 with 1/ε∞ of exact exchange, in one snapshot of PET-MAD's zero-point and 300 K vibrations. The channel's edges are HSE06's at r²SCAN's lattice, with the valence edge raised as spin–orbit coupling raises r²SCAN's. The code is our DFT code, but for the channel's lattice and spin–orbit shift and the glass's ε∞, which are VASP's.", "check_against_measurements": {"summary": "This method failed its check, against internal photoemission from one group on 12 channels and photoemission from seven groups on silicon. Between channels, a change in the insulator's conduction edge over the channel's valence edge was 0.68 eV off (root mean square), where 0.5 was allowed and predicting no change gives 0.70. A change of insulator was 0.69 eV off for electrons, against 0.64, and 0.87 for holes, against 0.92. Without silica, both were about twice as far off as predicting no change. Against internal photoemission, the conduction edges of insulators other than silica lay 0.5 eV too low on silicon, on average, and 0.5 eV too high on germanium. Barriers for holes were 0.7 eV too high on average, and Al₂O₃'s and HfO₂'s on silicon 0.9 to 2.3 eV too high. Nine of the alloy channels weren't compared, SiGe among them. The channel's gap, which the barrier for electrons subtracts, is unchecked, as are the density, the permittivity and the bonds.", "properties": {}}, "caveats": ["The potential feels no long-range field, and it sets where the ions near the interface end up, and so the interface's dipole. Melting eight pairs again in r²SCAN moved their mean barriers by up to 0.7 eV, and the standard errors leave that out.", "A stack has a gap if r²SCAN gives it over 0.3 eV at its one k-point. The others are averaged in, and the mean is unsound if they are the majority.", "By our own rule, a cell is partly crystallised if its cations' strongest Bragg peak is over half a perfect crystal's. Glassy ones have 0.15 to 0.4 of it, and some lie between.", "The hybrid's gaps of these glasses can miss those of real films by about 2 eV either way. Silica's is 9.9 eV against a measured 8.9 (Afanas'ev and Stesmans, 2000)."], "this_stack": {"electron_barrier_ev": 2.169, "hole_barrier_ev": 3.364, "r2scan_gap_at_one_k_point_ev": 1.057}, "mean_of_all_stacks": {"electron_barrier_ev": 2.213, "hole_barrier_ev": 3.32, "percent_with_a_gap": 100.0}, "partly_crystallised": false, "strongest_bragg_peak_of_the_cations": 0.159, "mean_atom_of_the_channel_faces": {"bonds_to_insulator_anions": 1.812, "bonds_to_insulator_cations": 0.125, "bonds_along_the_face": 0.0, "share_with_under_four_bonds": 0.188}, "largest_force_left_ev_angstrom": 0.072, "quench_ps": 13.8, "structure_from_learned_potential": {"lattice_angstrom": [[12.272, 0.0, 0.0], [0.0, 12.272, 0.0], [0.0, 0.0, 34.057]], "sites_fractional": [["Ga", 0.9809, 0.9727, 0.452], ["Ga", 0.2791, 0.276, 0.4407], ["Ga", 0.02, 0.5153, 0.4484], ["Ga", 0.2809, 0.7624, 0.4503], ["Ga", 0.4483, 0.9866, 0.452], ["Ga", 0.7904, 0.2462, 0.4635], ["Ga", 0.4949, 0.4549, 0.4623], ["Ga", 0.767, 0.7842, 0.4548], ["Sb", 0.1287, 0.3826, 0.4024], ["Sb", 0.3751, 0.1244, 0.3982], ["Sb", 0.1285, 0.869, 0.4078], ["Sb", 0.3915, 0.6125, 0.411], ["Sb", 0.6373, 0.3587, 0.4139], ["Sb", 0.8845, 0.1252, 0.4076], ["Sb", 0.6162, 0.8826, 0.411], ["Sb", 0.8733, 0.6331, 0.4093], ["Ga", 0.0007, 0.2504, 0.3601], ["Ga", 0.2439, 0.9968, 0.3594], ["Ga", 0.0013, 0.75, 0.3611], ["Ga", 0.259, 0.5098, 0.3605], ["Ga", 0.5102, 0.2542, 0.3609], ["Ga", 0.7463, 0.0022, 0.3634], ["Ga", 0.503, 0.7492, 0.3633], ["Ga", 0.7463, 0.4955, 0.3644], ["Sb", 0.125, 0.125, 0.3153], ["Sb", 0.375, 0.375, 0.3153], ["Sb", 0.125, 0.625, 0.3153], ["Sb", 0.375, 0.875, 0.3153], ["Sb", 0.625, 0.125, 0.3153], ["Sb", 0.875, 0.375, 0.3153], ["Sb", 0.625, 0.625, 0.3153], ["Sb", 0.875, 0.875, 0.3153], ["Ga", 0.0, 0.0, 0.2703], ["Ga", 0.25, 0.25, 0.2703], ["Ga", 0.0, 0.5, 0.2703], ["Ga", 0.25, 0.75, 0.2703], ["Ga", 0.5, 0.0, 0.2703], ["Ga", 0.75, 0.25, 0.2703], ["Ga", 0.5, 0.5, 0.2703], ["Ga", 0.75, 0.75, 0.2703], ["Sb", 0.125, 0.375, 0.2252], ["Sb", 0.375, 0.125, 0.2252], ["Sb", 0.125, 0.875, 0.2252], ["Sb", 0.375, 0.625, 0.2252], ["Sb", 0.625, 0.375, 0.2252], ["Sb", 0.875, 0.125, 0.2252], ["Sb", 0.625, 0.875, 0.2252], ["Sb", 0.875, 0.625, 0.2252], ["Ga", 0.0, 0.25, 0.1802], ["Ga", 0.25, 0.0, 0.1802], ["Ga", 0.0, 0.75, 0.1802], ["Ga", 0.25, 0.5, 0.1802], ["Ga", 0.5, 0.25, 0.1802], ["Ga", 0.75, 0.0, 0.1802], ["Ga", 0.5, 0.75, 0.1802], ["Ga", 0.75, 0.5, 0.1802], ["Sb", 0.125, 0.125, 0.1351], ["Sb", 0.375, 0.375, 0.1351], ["Sb", 0.125, 0.625, 0.1351], ["Sb", 0.375, 0.875, 0.1351], ["Sb", 0.625, 0.125, 0.1351], ["Sb", 0.875, 0.375, 0.1351], ["Sb", 0.625, 0.625, 0.1351], ["Sb", 0.875, 0.875, 0.1351], ["Ga", 0.0065, 0.9945, 0.0893], ["Ga", 0.2549, 0.2444, 0.0855], ["Ga", 0.9983, 0.5026, 0.0891], ["Ga", 0.2502, 0.7462, 0.0886], ["Ga", 0.5018, 0.0007, 0.0877], ["Ga", 0.7508, 0.2524, 0.0884], ["Ga", 0.4991, 0.4956, 0.089], ["Ga", 0.7508, 0.7544, 0.0896], ["Sb", 0.1174, 0.3732, 0.0438], ["Sb", 0.3843, 0.1097, 0.0351], ["Sb", 0.142, 0.8793, 0.0411], ["Sb", 0.3793, 0.622, 0.0424], ["Sb", 0.6228, 0.3772, 0.0407], ["Sb", 0.8782, 0.1202, 0.047], ["Sb", 0.6318, 0.8787, 0.0425], ["Sb", 0.8711, 0.6325, 0.0421], ["Ga", 0.0018, 0.2342, 0.999], ["Ga", 0.3139, 0.9344, 0.9868], ["Ga", 0.9937, 0.7724, 0.0005], ["Ga", 0.2459, 0.4958, 0.0005], ["Ga", 0.545, 0.2105, 0.9932], ["Ga", 0.7449, 0.0186, 0.9966], ["Ga", 0.5126, 0.7475, 0.9977], ["Ga", 0.7014, 0.5528, 0.0003], ["O", 0.4899, 0.3059, 0.7719], ["O", 0.2315, 0.7203, 0.499], ["Sc", 0.9331, 0.8647, 0.7414], ["Sc", 0.9742, 0.1795, 0.5903], ["O", 0.763, 0.8013, 0.6594], ["Sc", 0.5155, 0.4515, 0.7405], ["Sc", 0.7177, 0.2958, 0.543], ["O", 0.3053, 0.8791, 0.7093], ["Sc", 0.9327, 0.3115, 0.6844], ["Sc", 0.6672, 0.8108, 0.5459], ["O", 0.8281, 0.3601, 0.4976], ["Sc", 0.4179, 0.7489, 0.7063], ["O", 0.5606, 0.5221, 0.8974], ["O", 0.9757, 0.7926, 0.9484], ["Sc", 0.979, 0.6821, 0.9036], ["O", 0.0073, 0.8154, 0.8697], ["O", 0.5482, 0.7766, 0.6726], ["O", 0.723, 0.6658, 0.5754], ["O", 0.643, 0.8693, 0.6026], ["O", 0.1311, 0.596, 0.8698], ["O", 0.1328, 0.6378, 0.6523], ["O", 0.9211, 0.1624, 0.6535], ["O", 0.2406, 0.1845, 0.4804], ["Sc", 0.8961, 0.3434, 0.7753], ["Sc", 0.3341, 0.6221, 0.7775], ["O", 0.823, 0.0029, 0.9497], ["O", 0.3342, 0.5375, 0.5615], ["O", 0.2251, 0.9637, 0.947], ["Sc", 0.4443, 0.3901, 0.8258], ["Sc", 0.884, 0.6899, 0.6624], ["O", 0.6723, 0.803, 0.8019], ["O", 0.6738, 0.4407, 0.5691], ["Sc", 0.8304, 0.0845, 0.7075], ["O", 0.7192, 0.3, 0.9128], ["Sc", 0.5945, 0.1001, 0.5298], ["O", 0.8998, 0.2769, 0.9614], ["O", 0.2315, 0.001, 0.5413], ["O", 0.2745, 0.2334, 0.5562], ["O", 0.0068, 0.2484, 0.805], ["O", 0.4833, 0.5245, 0.7943], ["O", 0.1799, 0.105, 0.8577], ["Sc", 0.81, 0.7783, 0.8367], ["O", 0.1986, 0.1038, 0.6853], ["O", 0.7547, 0.028, 0.656], ["Sc", 0.131, 0.4637, 0.906], ["O", 0.2916, 0.3223, 0.7176], ["Sc", 0.6021, 0.6516, 0.7858], ["Sc", 0.8024, 0.4645, 0.6088], ["O", 0.4467, 0.8161, 0.5623], ["Sc", 0.7185, 0.5613, 0.5268], ["Sc", 0.8669, 0.41, 0.9264], ["O", 0.0091, 0.0732, 0.9068], ["B", 0.3988, 0.26, 0.921], ["O", 0.0422, 0.026, 0.8177], ["O", 0.8832, 0.4308, 0.7238], ["O", 0.1934, 0.6979, 0.8132], ["O", 0.7223, 0.0556, 0.8152], ["O", 0.1103, 0.8663, 0.7532], ["Sc", 0.6872, 0.6045, 0.9134], ["O", 0.2158, 0.9431, 0.8179], ["O", 0.8697, 0.5299, 0.5483], ["Sc", 0.1651, 0.0991, 0.9321], ["B", 0.4885, 0.0278, 0.7486], ["O", 0.7535, 0.1529, 0.506], ["Sc", 0.3311, 0.2269, 0.7602], ["O", 0.8194, 0.7036, 0.8909], ["O", 0.512, 0.0078, 0.6553], ["O", 0.2543, 0.4312, 0.6396], ["O", 0.4131, 0.5502, 0.7154], ["O", 0.0659, 0.505, 0.4981], ["Sc", 0.8379, 0.9973, 0.5237], ["Sc", 0.3952, 0.2227, 0.5134], ["O", 0.1107, 0.1037, 0.6077], ["O", 0.9892, 0.5216, 0.9245], ["O", 0.7948, 0.3554, 0.6551], ["O", 0.4683, 0.0825, 0.4924], ["Sc", 0.7736, 0.3141, 0.8532], ["O", 0.8151, 0.941, 0.862], ["O", 0.4629, 0.0868, 0.5734], ["O", 0.2841, 0.5367, 0.8284], ["Sc", 0.2291, 0.2714, 0.6697], ["Sc", 0.2438, 0.9652, 0.7577], ["Sc", 0.4998, 0.2099, 0.6138], ["O", 0.6683, 0.1384, 0.9739], ["O", 0.7662, 0.2703, 0.795], ["O", 0.9246, 0.2154, 0.733], ["O", 0.83, 0.8494, 0.5555], ["O", 0.9386, 0.7863, 0.6179], ["Sc", 0.6406, 0.6969, 0.632], ["B", 0.6363, 0.2504, 0.6967], ["O", 0.6157, 0.6581, 0.9726], ["O", 0.1191, 0.1699, 0.9787], ["Sc", 0.9737, 0.3991, 0.5352], ["O", 0.1158, 0.8792, 0.6562], ["O", 0.7584, 0.5086, 0.9532], ["Sc", 0.484, 0.9419, 0.602], ["O", 0.7403, 0.5784, 0.656], ["O", 0.002, 0.0382, 0.5003], ["O", 0.455, 0.7263, 0.7652], ["O", 0.4444, 0.35, 0.5897], ["Sc", 0.6357, 0.918, 0.6799], ["O", 0.7736, 0.9433, 0.7332], ["O", 0.525, 0.6058, 0.6013], ["O", 0.315, 0.2949, 0.8133], ["O", 0.3624, 0.8769, 0.4732], ["Sc", 0.7404, 0.4721, 0.7013], ["O", 0.7164, 0.7089, 0.4982], ["Sc", 0.5085, 0.4801, 0.5647], ["Sc", 0.2799, 0.3887, 0.5828], ["B", 0.7874, 0.5235, 0.8373], ["O", 0.593, 0.3153, 0.8432], ["O", 0.4175, 0.8371, 0.9734], ["B", 0.2025, 0.6086, 0.8386], ["O", 0.9734, 0.7439, 0.7066], ["O", 0.3497, 0.6847, 0.6535], ["O", 0.3485, 0.1827, 0.6387], ["O", 0.6582, 0.183, 0.5833], ["O", 0.197, 0.1204, 0.7661], ["O", 0.3916, 0.0704, 0.7353], ["Sc", 0.0362, 0.1282, 0.7678], ["Sc", 0.1368, 0.1271, 0.5183], ["O", 0.3821, 0.353, 0.4729], ["O", 0.7364, 0.6161, 0.8239], ["O", 0.8129, 0.1363, 0.8692], ["O", 0.3165, 0.1878, 0.9212], ["Sc", 0.1745, 0.6076, 0.5377], ["O", 0.2307, 0.4865, 0.9494], ["O", 0.8603, 0.8949, 0.4712], ["Sc", 0.0822, 0.8251, 0.8166], ["O", 0.3271, 0.9566, 0.6201], ["Sc", 0.1119, 0.7637, 0.6131], ["O", 0.8605, 0.3131, 0.5822], ["O", 0.68, 0.1781, 0.7232], ["O", 0.8494, 0.4561, 0.8151], ["Sc", 0.6212, 0.2118, 0.7898], ["Sc", 0.6628, 0.9448, 0.7773], ["O", 0.7695, 0.4859, 0.8755], ["Sc", 0.1456, 0.7748, 0.7037], ["B", 0.1497, 0.0269, 0.831], ["Sc", 0.8968, 0.6917, 0.5697], ["O", 0.6701, 0.9574, 0.5223], ["O", 0.4849, 0.2755, 0.9465], ["O", 0.9789, 0.0142, 0.7174], ["Sc", 0.0102, 0.1957, 0.8628], ["O", 0.1189, 0.4558, 0.5727], ["O", 0.9324, 0.5591, 0.6242], ["O", 0.5583, 0.2652, 0.5214], ["O", 0.4061, 0.3269, 0.8869], ["O", 0.8641, 0.0581, 0.5818], ["O", 0.0523, 0.6852, 0.5616], ["Sc", 0.5738, 0.3684, 0.9023], ["O", 0.5346, 0.067, 0.7823], ["O", 0.925, 0.8031, 0.7952], ["Sc", 0.9298, 0.9332, 0.9097], ["O", 0.1332, 0.3079, 0.8847], ["O", 0.647, 0.556, 0.741], ["O", 0.2428, 0.6595, 0.7274], ["O", 0.0718, 0.3467, 0.6593], ["Sc", 0.759, 0.1831, 0.6283], ["O", 0.241, 0.7475, 0.5756], ["Sc", 0.2735, 0.0893, 0.5907], ["Sc", 0.3819, 0.6823, 0.5961], ["Sc", 0.803, 0.1683, 0.9322], ["Sc", 0.2651, 0.2433, 0.8647], ["Sc", 0.0717, 0.036, 0.6628], ["Sc", 0.3507, 0.0204, 0.6735], ["Sc", 0.0835, 0.4904, 0.6289], ["B", 0.7829, 0.043, 0.8487], ["O", 0.5571, 0.5144, 0.507], ["Sc", 0.8105, 0.909, 0.6135], ["O", 0.0348, 0.2435, 0.54], ["O", 0.6178, 0.3583, 0.7067], ["O", 0.5427, 0.9412, 0.7317], ["O", 0.9168, 0.3151, 0.8812], ["Sc", 0.2849, 0.559, 0.68], ["O", 0.6146, 0.2208, 0.6584], ["Sc", 0.3019, 0.8535, 0.5327]]}, "structure_after_r2scan": {"lattice_angstrom": [[12.272, 0.0, 0.0], [0.0, 12.272, 0.0], [0.0, 0.0, 34.057]], "sites_fractional": [["Ga", 0.9735, 0.9749, 0.4525], ["Ga", 0.2723, 0.2774, 0.4392], ["Ga", 0.0156, 0.5167, 0.448], ["Ga", 0.2768, 0.7634, 0.451], ["Ga", 0.4422, 0.9874, 0.4523], ["Ga", 0.7789, 0.2512, 0.4633], ["Ga", 0.4883, 0.4586, 0.461], ["Ga", 0.7646, 0.7834, 0.4551], ["Sb", 0.1241, 0.3854, 0.4018], ["Sb", 0.3709, 0.125, 0.3983], ["Sb", 0.1245, 0.8705, 0.4091], ["Sb", 0.3888, 0.6156, 0.4113], ["Sb", 0.632, 0.3608, 0.4135], ["Sb", 0.8804, 0.1282, 0.4085], ["Sb", 0.6126, 0.8838, 0.4122], ["Sb", 0.8708, 0.6351, 0.4093], ["Ga", 0.9987, 0.2488, 0.3599], ["Ga", 0.2413, 0.9952, 0.3595], ["Ga", 0.0017, 0.7502, 0.3611], ["Ga", 0.2588, 0.5107, 0.3604], ["Ga", 0.5083, 0.2522, 0.3606], ["Ga", 0.7448, 0.0022, 0.3638], ["Ga", 0.5034, 0.7502, 0.3632], ["Ga", 0.7457, 0.4951, 0.364], ["Sb", 0.125, 0.125, 0.3153], ["Sb", 0.375, 0.375, 0.3153], ["Sb", 0.125, 0.625, 0.3153], ["Sb", 0.375, 0.875, 0.3153], ["Sb", 0.625, 0.125, 0.3153], ["Sb", 0.875, 0.375, 0.3153], ["Sb", 0.625, 0.625, 0.3153], ["Sb", 0.875, 0.875, 0.3153], ["Ga", 0.0, 0.0, 0.2703], ["Ga", 0.25, 0.25, 0.2703], ["Ga", 0.0, 0.5, 0.2703], ["Ga", 0.25, 0.75, 0.2703], ["Ga", 0.5, 0.0, 0.2703], ["Ga", 0.75, 0.25, 0.2703], ["Ga", 0.5, 0.5, 0.2703], ["Ga", 0.75, 0.75, 0.2703], ["Sb", 0.125, 0.375, 0.2252], ["Sb", 0.375, 0.125, 0.2252], ["Sb", 0.125, 0.875, 0.2252], ["Sb", 0.375, 0.625, 0.2252], ["Sb", 0.625, 0.375, 0.2252], ["Sb", 0.875, 0.125, 0.2252], ["Sb", 0.625, 0.875, 0.2252], ["Sb", 0.875, 0.625, 0.2252], ["Ga", 0.0, 0.25, 0.1802], ["Ga", 0.25, 0.0, 0.1802], ["Ga", 0.0, 0.75, 0.1802], ["Ga", 0.25, 0.5, 0.1802], ["Ga", 0.5, 0.25, 0.1802], ["Ga", 0.75, 0.0, 0.1802], ["Ga", 0.5, 0.75, 0.1802], ["Ga", 0.75, 0.5, 0.1802], ["Sb", 0.125, 0.125, 0.1351], ["Sb", 0.375, 0.375, 0.1351], ["Sb", 0.125, 0.625, 0.1351], ["Sb", 0.375, 0.875, 0.1351], ["Sb", 0.625, 0.125, 0.1351], ["Sb", 0.875, 0.375, 0.1351], ["Sb", 0.625, 0.625, 0.1351], ["Sb", 0.875, 0.875, 0.1351], ["Ga", 0.0044, 0.9961, 0.0897], ["Ga", 0.2538, 0.2446, 0.0858], ["Ga", 0.9985, 0.5023, 0.0891], ["Ga", 0.2485, 0.746, 0.0885], ["Ga", 0.4996, 0.0016, 0.0881], ["Ga", 0.7488, 0.2539, 0.0889], ["Ga", 0.4982, 0.4947, 0.089], ["Ga", 0.7513, 0.7547, 0.0899], ["Sb", 0.114, 0.3697, 0.0433], ["Sb", 0.3779, 0.1079, 0.0361], ["Sb", 0.1389, 0.8801, 0.0411], ["Sb", 0.3754, 0.6194, 0.0425], ["Sb", 0.6211, 0.3765, 0.0407], ["Sb", 0.8722, 0.1184, 0.048], ["Sb", 0.6288, 0.8773, 0.0439], ["Sb", 0.8702, 0.6322, 0.0421], ["Ga", 0.9945, 0.2312, 0.0001], ["Ga", 0.3063, 0.9315, 0.9881], ["Ga", 0.9897, 0.7737, 0.9998], ["Ga", 0.2402, 0.4944, 1.0], ["Ga", 0.5385, 0.2091, 0.9958], ["Ga", 0.7368, 0.0184, 0.9977], ["Ga", 0.5079, 0.7469, 1.0], ["Ga", 0.6987, 0.5543, 0.002], ["O", 0.4814, 0.2926, 0.7744], ["O", 0.2259, 0.7203, 0.4996], ["Sc", 0.9123, 0.8592, 0.7384], ["Sc", 0.9631, 0.1798, 0.5901], ["O", 0.7554, 0.7989, 0.6597], ["Sc", 0.4981, 0.437, 0.7431], ["Sc", 0.7065, 0.2961, 0.543], ["O", 0.2856, 0.881, 0.7078], ["Sc", 0.9177, 0.312, 0.684], ["Sc", 0.6547, 0.8103, 0.5457], ["O", 0.8154, 0.3653, 0.4991], ["Sc", 0.4087, 0.7651, 0.7079], ["O", 0.5502, 0.514, 0.9012], ["O", 0.9667, 0.7921, 0.9478], ["Sc", 0.9657, 0.6786, 0.903], ["O", 0.98, 0.8119, 0.8675], ["O", 0.5456, 0.7691, 0.6753], ["O", 0.7163, 0.6681, 0.5755], ["O", 0.6317, 0.865, 0.6031], ["O", 0.1091, 0.603, 0.8695], ["O", 0.1277, 0.6398, 0.6515], ["O", 0.9082, 0.161, 0.6535], ["O", 0.2315, 0.1896, 0.4802], ["Sc", 0.8791, 0.3395, 0.7753], ["Sc", 0.3193, 0.607, 0.7742], ["O", 0.8119, 0.0011, 0.9506], ["O", 0.3246, 0.537, 0.562], ["O", 0.2173, 0.9555, 0.9476], ["Sc", 0.4427, 0.374, 0.8276], ["Sc", 0.8723, 0.6801, 0.6609], ["O", 0.6546, 0.7924, 0.8032], ["O", 0.6649, 0.442, 0.5691], ["Sc", 0.8135, 0.0826, 0.7068], ["O", 0.7079, 0.2982, 0.9164], ["Sc", 0.5821, 0.1015, 0.5303], ["O", 0.8912, 0.2757, 0.9636], ["O", 0.2218, 0.003, 0.5408], ["O", 0.2709, 0.236, 0.557], ["O", 0.9905, 0.2455, 0.805], ["O", 0.4734, 0.5124, 0.7975], ["O", 0.1697, 0.1012, 0.8583], ["Sc", 0.7948, 0.773, 0.8376], ["O", 0.1831, 0.098, 0.6866], ["O", 0.7429, 0.0244, 0.6555], ["Sc", 0.1222, 0.4675, 0.9043], ["O", 0.2787, 0.3032, 0.7192], ["Sc", 0.5872, 0.6392, 0.7867], ["Sc", 0.7938, 0.4613, 0.6094], ["O", 0.4349, 0.8153, 0.5633], ["Sc", 0.7131, 0.5563, 0.5266], ["Sc", 0.8566, 0.4053, 0.928], ["O", 0.9933, 0.0683, 0.9058], ["B", 0.3859, 0.2532, 0.9233], ["O", 0.027, 0.027, 0.8191], ["O", 0.8605, 0.4265, 0.7239], ["O", 0.1581, 0.7009, 0.8106], ["O", 0.7065, 0.0462, 0.8137], ["O", 0.0882, 0.8685, 0.7511], ["Sc", 0.6763, 0.5996, 0.9156], ["O", 0.1986, 0.9412, 0.8167], ["O", 0.8629, 0.5303, 0.5514], ["Sc", 0.1521, 0.0883, 0.9326], ["B", 0.4687, 0.0143, 0.7498], ["O", 0.74, 0.1562, 0.5057], ["Sc", 0.3175, 0.2161, 0.7628], ["O", 0.8047, 0.6977, 0.8919], ["O", 0.4972, 0.9938, 0.658], ["O", 0.2444, 0.4299, 0.6415], ["O", 0.3696, 0.5139, 0.7254], ["O", 0.0565, 0.5067, 0.4985], ["Sc", 0.8255, 0.0011, 0.5233], ["Sc", 0.3842, 0.227, 0.5115], ["O", 0.102, 0.1085, 0.6088], ["O", 0.9791, 0.5167, 0.9236], ["O", 0.7757, 0.3472, 0.6551], ["O", 0.4588, 0.087, 0.4922], ["Sc", 0.7573, 0.3062, 0.8545], ["O", 0.791, 0.9338, 0.863], ["O", 0.4549, 0.0843, 0.5749], ["O", 0.2552, 0.5426, 0.8263], ["Sc", 0.2171, 0.2654, 0.6704], ["Sc", 0.2224, 0.9643, 0.7561], ["Sc", 0.4882, 0.2128, 0.613], ["O", 0.6592, 0.1363, 0.9761], ["O", 0.753, 0.2615, 0.7962], ["O", 0.9077, 0.2135, 0.7326], ["O", 0.8168, 0.8561, 0.5552], ["O", 0.9227, 0.7738, 0.6151], ["Sc", 0.6304, 0.6942, 0.6312], ["B", 0.6177, 0.2416, 0.6969], ["O", 0.6117, 0.6579, 0.9746], ["O", 0.1045, 0.1558, 0.9793], ["Sc", 0.9663, 0.4018, 0.536], ["O", 0.0943, 0.8793, 0.6546], ["O", 0.7524, 0.5067, 0.955], ["Sc", 0.4729, 0.9402, 0.603], ["O", 0.7265, 0.5738, 0.6551], ["O", 0.9918, 0.0414, 0.501], ["O", 0.4434, 0.7106, 0.7633], ["O", 0.4356, 0.3569, 0.5938], ["Sc", 0.6272, 0.9107, 0.6815], ["O", 0.7503, 0.9383, 0.7316], ["O", 0.517, 0.608, 0.5989], ["O", 0.3065, 0.2873, 0.8157], ["O", 0.3576, 0.8775, 0.4745], ["Sc", 0.7193, 0.4649, 0.7], ["O", 0.7239, 0.708, 0.5004], ["Sc", 0.4999, 0.4793, 0.5637], ["Sc", 0.2719, 0.3903, 0.5843], ["B", 0.7744, 0.5155, 0.839], ["O", 0.5842, 0.3053, 0.8466], ["O", 0.4143, 0.8389, 0.9757], ["B", 0.1743, 0.6148, 0.8361], ["O", 0.96, 0.7366, 0.7051], ["O", 0.356, 0.6786, 0.6555], ["O", 0.3382, 0.1784, 0.6394], ["O", 0.6471, 0.1837, 0.5831], ["O", 0.1778, 0.1181, 0.7674], ["O", 0.3743, 0.0622, 0.7368], ["Sc", 0.0172, 0.1249, 0.7677], ["Sc", 0.1271, 0.1295, 0.5175], ["O", 0.3756, 0.3562, 0.4713], ["O", 0.7235, 0.6069, 0.8249], ["O", 0.778, 0.1273, 0.8711], ["O", 0.3009, 0.1838, 0.9235], ["Sc", 0.1651, 0.6072, 0.5376], ["O", 0.2197, 0.4868, 0.949], ["O", 0.8541, 0.8963, 0.4723], ["Sc", 0.0571, 0.8291, 0.8147], ["O", 0.3142, 0.9561, 0.6197], ["Sc", 0.0966, 0.762, 0.6116], ["O", 0.8493, 0.3112, 0.5828], ["O", 0.6614, 0.1716, 0.7245], ["O", 0.8356, 0.4468, 0.817], ["Sc", 0.6131, 0.1952, 0.7888], ["Sc", 0.6438, 0.9315, 0.7776], ["O", 0.7591, 0.4793, 0.8773], ["Sc", 0.1293, 0.775, 0.702], ["B", 0.1363, 0.0256, 0.8309], ["Sc", 0.8832, 0.7019, 0.5627], ["O", 0.657, 0.9586, 0.523], ["O", 0.4712, 0.2673, 0.9491], ["O", 0.9581, 0.0118, 0.7172], ["Sc", 0.0038, 0.1939, 0.8623], ["O", 0.1097, 0.4556, 0.574], ["O", 0.9252, 0.5363, 0.6326], ["O", 0.5429, 0.2702, 0.5245], ["O", 0.395, 0.3198, 0.8891], ["O", 0.8525, 0.0598, 0.5819], ["O", 0.0408, 0.6859, 0.5598], ["Sc", 0.5623, 0.3607, 0.9062], ["O", 0.5183, 0.0535, 0.7826], ["O", 0.9008, 0.807, 0.793], ["Sc", 0.9109, 0.9292, 0.9093], ["O", 0.12, 0.3104, 0.883], ["O", 0.6258, 0.5462, 0.7405], ["O", 0.2367, 0.6693, 0.7255], ["O", 0.0621, 0.3402, 0.6612], ["Sc", 0.7474, 0.1812, 0.6277], ["O", 0.23, 0.7464, 0.5764], ["Sc", 0.2632, 0.0896, 0.59], ["Sc", 0.3714, 0.6801, 0.5963], ["Sc", 0.7975, 0.1663, 0.9318], ["Sc", 0.2534, 0.2401, 0.8668], ["Sc", 0.0552, 0.0372, 0.6625], ["Sc", 0.3361, 0.0212, 0.6729], ["Sc", 0.0781, 0.4852, 0.6309], ["B", 0.7582, 0.0351, 0.8494], ["O", 0.552, 0.5155, 0.5062], ["Sc", 0.7978, 0.9051, 0.6138], ["O", 0.0268, 0.2457, 0.5406], ["O", 0.5971, 0.3493, 0.7062], ["O", 0.5167, 0.9231, 0.7333], ["O", 0.8982, 0.2947, 0.8846], ["Sc", 0.2754, 0.5623, 0.6807], ["O", 0.6, 0.2098, 0.6587], ["Sc", 0.2919, 0.8531, 0.5331]]}, "definitions": "The barrier for holes is the channel's valence edge less the insulator's, and that for electrons is the insulator's conduction edge less the channel's. By our own rule, the glass's valence edge passes over one filled level for every 20 anions, which in oxides usually puts it 0.2 to 0.7 eV under the highest, and with nitrogen can put it further. Its conduction edge passes over up to as many empty levels that are spread over fewer than ten atoms.", "run_times": ["r²SCAN and HSE06 on the channel's crystal in our DFT code (8 atoms): 64 s on 16 vCPUs (AMD EPYC).", "melt, quench and vibrations of the glass with PET-MAD, 6 runs (105 atoms): 1,580 to 1,895 s each on 4 vCPUs (AMD EPYC).", "r²SCAN relaxation of the glass in our DFT code, 6 runs (105 atoms): 182 to 604 s each on 16 vCPUs (AMD EPYC, Intel Xeon).", "levels of the glass in our DFT code, once with HSE06 and twice with dielectric-dependent PBE0, 6 runs (105 atoms): 257 to 541 s each on 16 vCPUs (AMD EPYC, Intel Xeon).", "melt and quench of the insulator on the channel with PET-MAD, 10 runs (265 atoms): 1,085 to 3,326 s each on 16 vCPUs (AMD EPYC, Intel Xeon).", "r²SCAN relaxation of the stack in our DFT code, 10 runs (265 atoms): 311 to 919 s each on 16 vCPUs (AMD EPYC, Intel Xeon)."]}